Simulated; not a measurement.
{"formula": "ZnGa2Te4", "space_group": "P-42m", "property": "Seebeck coefficient against doping and temperature", "of": {"carriers": "holes"}, "method": {"name": "Boltzmann equation at a constant relaxation time, on HSE06's bands with spin–orbit coupling, as our own script fitted them to its levels and r²SCAN's", "program": "The DFT code and BoltzTraP2 26.3.1", "known_error": "In our tests on 16 doped crystals with gaps under 1 eV in r²SCAN, it missed 66 measured coefficients by 20 μV/K in the median, and nine in ten by under 70."}, "notes": ["BoltzTraP2 interpolated the bands from 175 k-points that symmetry leaves distinct, and misses further points near the edges by about 1 meV.", "Each mass is that of one parabolic band with as many holes and the same conductivity or Seebeck coefficient.", "The values without an axis are for grains of all orientations side by side.", "While one sign of carrier conducts, the coefficient depends on how the relaxation time changes with energy, and not on its length. The second set of values has scattering in proportion to the density of states, which in doped crystals missed measurements by more, nearly always falling short, and sometimes had the wrong sign.", "Doping only moves the Fermi level in the static crystal's bands, which is crude at 10²¹ per cm³. Phonon drag and polarons are left out, and whether the crystal can be so doped or so heated isn't calculated.", "The remaining notes are on the crystal's structure and ground state.", "Without spin–orbit coupling, a narrow gap in r²SCAN+rVV10 of a compound of Sb, Te, Hg or Tl can be too wide as well as too narrow.", "With spin–orbit coupling a gap in r²SCAN+rVV10 is usually too narrow, so it needn't be nearer the real one than the gap without."], "caution": "Some of these results are doubtful; see the notes after them.", "values": {"net_doping_per_cm3": [1e+18, 1e+19, 1e+20, 1e+21], "seebeck_coefficient_microvolt_per_K": {"300 K": [457, 273, 123, 37], "600 K": [580, 384, 201, 75], "900 K": [633, 448, 258, 109]}, "seebeck_coefficient_with_scattering_by_density_of_states_microvolt_per_K": {"300 K": [339, 166, 76, 12], "600 K": [483, 292, 134, 25], "900 K": [527, 360, 180, 42]}, "seebeck_coefficient_by_axis_microvolt_per_K": {"a": {"300 K": [450, 267, 123, 38], "600 K": [579, 383, 202, 77], "900 K": [636, 450, 260, 113]}, "c": {"300 K": [475, 285, 124, 34], "600 K": [582, 386, 199, 69], "900 K": [627, 444, 252, 101]}}, "conductivity_over_relaxation_time_1e18_per_ohm_m_s": {"300 K": [0.048, 0.46, 4.5, 40], "600 K": [0.045, 0.45, 4.4, 40], "900 K": [0.044, 0.43, 4.3, 38]}, "conductivity_over_relaxation_time_by_axis_1e18_per_ohm_m_s": {"a": {"300 K": [0.05, 0.48, 4.5, 42], "600 K": [0.045, 0.45, 4.4, 41], "900 K": [0.044, 0.44, 4.3, 40]}, "c": {"300 K": [0.043, 0.43, 4.5, 38], "600 K": [0.044, 0.44, 4.4, 37], "900 K": [0.042, 0.42, 4.1, 35]}}, "undoped_seebeck_coefficient_microvolt_per_K": {"600 K": -413, "900 K": -289}, "undoped_seebeck_coefficient_with_scattering_by_density_of_states_microvolt_per_K": {"600 K": -731, "900 K": -498}, "undoped_seebeck_coefficient_by_axis_microvolt_per_K": {"a": {"600 K": -361, "900 K": -259}, "c": {"600 K": -500, "900 K": -341}}, "undoped_conductivity_over_relaxation_time_1e18_per_ohm_m_s": {"600 K": 0.00011, "900 K": 0.0079}, "undoped_conductivity_over_relaxation_time_by_axis_1e18_per_ohm_m_s": {"a": {"600 K": 0.0001, "900 K": 0.0076}, "c": {"600 K": 0.00012, "900 K": 0.0086}}, "undoped_carriers_of_each_sign_per_cm3": {"600 K": 740000000000000.0, "900 K": 5.6e+16}, "fermi_level_below_the_valence_band_top_eV": {"300 K": [-0.06, 0.0, 0.1, 0.35], "600 K": [-0.2, -0.07, 0.07, 0.34], "900 K": [-0.36, -0.18, 0.02, 0.31]}, "conductivity_mass_in_electron_masses": {"300 K": [0.59, 0.61, 0.63, 0.7], "600 K": [0.63, 0.63, 0.64, 0.71], "900 K": [0.65, 0.65, 0.66, 0.74]}, "seebeck_mass_in_electron_masses": {"300 K": [0.75, 0.82, 1.0, 1.2], "600 K": [0.98, 0.99, 1.0, 1.3], "900 K": [1.1, 1.1, 1.1, 1.3]}, "highest_power_factor_over_relaxation_time_1e10_W_per_m_K2_s": {"300 K": 6.9, "600 K": 22, "900 K": 45}, "doping_at_that_power_factor_per_cm3": {"300 K": 1e+20, "600 K": 1e+21, "900 K": 1e+21}, "seebeck_coefficient_at_that_power_factor_microvolt_per_K": {"300 K": 110, "600 K": 75, "900 K": 109}, "with_a_coefficient_of_at_least_100_microvolt_per_K": {"highest_power_factor_over_relaxation_time_1e10_W_per_m_K2_s": {"600 K": 22}, "doping_at_that_power_factor_per_cm3": {"600 K": 5e+20}, "seebeck_coefficient_at_that_power_factor_microvolt_per_K": {"600 K": 101}}, "gap_of_these_bands_eV": 1.08}, "structure": {"cell": {"a": 5.906, "c": 6.006}, "sites": [["Zn", "1a", 0, 0, 0], ["Ga", "2f", 0.5, 0, 0.5], ["Te", "4n", 0.2679, 0.2679, 0.2324]], "relaxed_in": "r²SCAN+rVV10", "starting_structure": "a calculated one from the Alexandria database"}, "ground_state": {"method": "r²SCAN+rVV10", "program": "dft", "energy_above_hull_meV_per_atom": 7, "magnetic_order": "none"}, "notes_on_the_results": {"notes": ["The bands are r²SCAN's, corrected by a fit to HSE06's own levels at 36 k-points. Near the edges the fit misses a point that is left out of it by about 3 meV, on average.", "The bands have a gap of 1.08 eV, against a gap of 0.76 eV in r²SCAN with spin–orbit coupling.", "Within 0.3 eV of their top, the valence bands have maxima at Γ (one valley) and at Γ (one valley, 0.07 eV lower).", "The undoped crystal's own electrons and holes change the coefficient by 10 μV/K or more up to 10¹⁸ per cm³ at 900 K, and the second set's often at heavier doping and lower temperature too. Those values hang on the gap, and on giving electrons and holes the same relaxation time.", "The undoped values hang on the gap, and the coefficient above all on the assumption that electrons and holes have the same relaxation time. At 600 and 900 K they hold only for a perfect crystal, since a real one's defects can outnumber so few carriers. At 600 K the coefficient can be tens of μV/K off, since the sums count no state over 18 kT from the Fermi level. At 300 K the gap is too wide for the sums to give them.", "The highest power factor is sought among the dopings of 10¹⁷ to 10²¹ per cm³ that give the coefficient the carriers' own sign, and leave the Fermi level within 0.5 eV of the gap. At 600 and 900 K it is still rising at one of those limits. At 600 K its coefficient is under 100 μV/K in size, so the carriers' own conduction of heat would leave a poor thermoelectric.", "The remaining notes are on the crystal's structure and ground state.", "The crystal lies 7 meV per atom above another structure of this formula, one from the Materials Project in space group I-4."]}, "run_times": {"this_property": ["r²SCAN single point, 2 runs (7 atoms): 7 s (48 k-points) and 12 s (192 k-points) on 4 vCPUs (AMD EPYC).", "r²SCAN single point with band energies, 5 runs (7 atoms, 48 k-points): from 7 s (bands at 7 k-points) to 15 s (bands at 54 k-points) on 4 vCPUs (AMD EPYC), summing to 45 s.", "r²SCAN+SOC single point with band energies, 3 runs (7 atoms, 48 k-points): from 14 s (bands at 30 k-points) to 54 s (bands at 83 k-points) on 16 vCPUs (Intel Xeon), summing to 2.0 min.", "r²SCAN+SOC single point with band energies, 3 runs (7 atoms, 48 k-points): from 14 s to 38 s (both of those: bands at 6 k-points) on 4 vCPUs (Intel Xeon), summing to 85 s.", "Gaussian-process model of a hybrid's correction to the bands, 3 runs: 1 s each on 4 vCPUs (Intel Xeon), summing to 3 s.", "HSE06+SOC single point with band energies, 2 runs (7 atoms, 3×3×3 k-mesh, light settings): 2.2 min (bands at 12 k-points) and 3.8 min (bands at 18 k-points) on 16 vCPUs (Intel Xeon).", "BoltzTraP2, band interpolation and Boltzmann transport (7 atoms, 10 bands, 175 irreducible k-points): 9 s on 4 vCPUs (Intel Xeon).", "BoltzTraP2, band interpolation and search for valleys (7 atoms, 10 bands, 175 irreducible k-points): 7 s on 4 vCPUs (Intel Xeon).", "Together these used 2.3 vCPU-hours."]}}